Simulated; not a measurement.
{"formula": "Na2Mg2Fe2(SO4)3(SeO4)3", "space_group": "R3", "property": "electric field gradients and quadrupole couplings", "method": {"name": "r²SCAN+U (U = 2.5 eV on Fe)", "program": "dft", "known_error": "In our tests on 74 crystals, none a known magnet or with a U, 83 quadrupole couplings lay typically 10% from the measured ones, but small ones can be far off, and in four salts with nearly degenerate d orbitals Fe's Mössbauer splittings were mostly 1.6 to 3 times too large."}, "notes": ["The gradients are for atoms at rest. Vzz is the tensor's principal value of largest size. A coupling is the size of eQVzz/h, for the isotope's tabulated quadrupole moment Q (Stone, IAEA, INDC(NDS)-0833, 2021). A site's number counts its element's sites in the structure's order.", "The gradients are those of the magnetic state, whose order, uneven filling of the orbitals or slight distortion can give a site a gradient or an asymmetry that the structure's symmetry forbids. Where it makes a site's atoms differ, the largest is given. An NQR line leaves out the hyperfine field of that order, which would split it.", "The remaining notes are on the crystal's structure and ground state.", "In our tests on oxides, the gap in r²SCAN with a U missed measured ones by 0.5 eV on average, and was about as often too wide as too narrow.", "r²SCAN+U can choose the wrong magnetic order, or give one to a crystal that really has none."], "caution": "Some of these results are doubtful; see the notes after them.", "values": {"sites": {"Na1": {"Vzz_1e21_V_per_m2": -0.97, "asymmetry": 0.0, "Vzz_axis": "along c", "isotope": "23Na", "quadrupole_coupling_size_MHz": 2.44, "highest_NQR_line_MHz": 1.22}, "Na2": {"Vzz_1e21_V_per_m2": -0.97, "asymmetry": 0.0, "Vzz_axis": "along c", "isotope": "23Na", "quadrupole_coupling_size_MHz": 2.43, "highest_NQR_line_MHz": 1.22}, "Mg1": {"Vzz_1e21_V_per_m2": -0.2, "asymmetry": 0.0, "isotope": "25Mg", "quadrupole_coupling_size_MHz": 0.977, "highest_NQR_line_MHz": 0.293}, "Mg2": {"Vzz_1e21_V_per_m2": -0.038, "asymmetry": 0.0, "isotope": "25Mg", "quadrupole_coupling_size_MHz": 0.184, "highest_NQR_line_MHz": 0.055}, "Fe1": {"Vzz_1e21_V_per_m2": -0.3, "asymmetry": 0.0}, "Fe2": {"Vzz_1e21_V_per_m2": 1.06, "asymmetry": 0.0}, "Se": {"Vzz_1e21_V_per_m2": 4.46, "asymmetry": 0.75}, "S": {"Vzz_1e21_V_per_m2": 1.86, "asymmetry": 0.93, "isotope": "33S", "quadrupole_coupling_size_MHz": 3.13, "highest_NQR_line_MHz": 1.77}, "O1": {"Vzz_1e21_V_per_m2": 17.6, "asymmetry": 0.16, "isotope": "17O", "quadrupole_coupling_size_MHz": 10.9, "highest_NQR_line_MHz": 3.24}, "O2": {"Vzz_1e21_V_per_m2": 15.0, "asymmetry": 0.11, "isotope": "17O", "quadrupole_coupling_size_MHz": 9.31, "highest_NQR_line_MHz": 2.79}, "O3": {"Vzz_1e21_V_per_m2": 13.7, "asymmetry": 0.07, "isotope": "17O", "quadrupole_coupling_size_MHz": 8.51, "highest_NQR_line_MHz": 2.55}, "O4": {"Vzz_1e21_V_per_m2": 14.1, "asymmetry": 0.12, "isotope": "17O", "quadrupole_coupling_size_MHz": 8.7, "highest_NQR_line_MHz": 2.6}, "O5": {"Vzz_1e21_V_per_m2": 14.7, "asymmetry": 0.26, "isotope": "17O", "quadrupole_coupling_size_MHz": 9.11, "highest_NQR_line_MHz": 2.7}, "O6": {"Vzz_1e21_V_per_m2": 17.2, "asymmetry": 0.29, "isotope": "17O", "quadrupole_coupling_size_MHz": 10.6, "highest_NQR_line_MHz": 3.14}, "O7": {"Vzz_1e21_V_per_m2": 17.8, "asymmetry": 0.05, "isotope": "17O", "quadrupole_coupling_size_MHz": 11.0, "highest_NQR_line_MHz": 3.3}, "O8": {"Vzz_1e21_V_per_m2": 17.5, "asymmetry": 0.09, "isotope": "17O", "quadrupole_coupling_size_MHz": 10.8, "highest_NQR_line_MHz": 3.25}}}, "structure": {"cell": {"a": 8.654, "c": 22.339}, "sites": [["Na", "3a", 0, 0, 0.0007], ["Na", "3a", 0, 0, 0.4967], ["Mg", "3a", 0, 0, 0.1482], ["Mg", "3a", 0, 0, 0.8573], ["Fe", "3a", 0, 0, 0.3489], ["Fe", "3a", 0, 0, 0.6412], ["Se", "9b", 0.0424, 0.667, 0.4154], ["S", "9b", 0.0027, 0.2944, 0.2491], ["O", "9b", -0.0007, 0.8062, 0.6856], ["O", "9b", 0.0102, 0.2022, 0.3042], ["O", "9b", 0.0212, 0.2088, 0.1957], ["O", "9b", 0.0374, 0.2043, 0.9168], ["O", "9b", 0.1549, 0.4817, 0.2496], ["O", "9b", 0.1733, 0.6924, 0.0767], ["O", "9b", 0.1725, 0.7262, 0.4734], ["O", "9b", 0.1981, 0.7326, 0.7526]], "relaxed_in": "r²SCAN+U (U = 2.5 eV on Fe)", "starting_structure": "a calculated one from the Materials Project"}, "ground_state": {"method": "r²SCAN+U", "program": "dft", "energy_above_hull_meV_per_atom": 5, "magnetic_order": "ferrimagnetic"}, "notes_on_the_results": {"notes": ["Where the asymmetry is near 1, Vzz's sign and axis say little.", "The remaining notes are on the crystal's structure and ground state.", "Its opposed Fe moments are equal, as in an antiferromagnet, and it counts as ferrimagnetic only because no symmetry relates their sites."]}, "run_times": {"this_property": ["r²SCAN+U single point with electric field gradients (36 atoms, 98 k-points, spin-polarised): 1.7 min on 16 vCPUs (Intel Xeon)."]}}